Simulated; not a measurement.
{"formula": "Sc4W2Si3C3", "space_group": "C2/c", "property": "plasma frequency and Fermi velocity", "method": {"name": "r²SCAN", "program": "The DFT code and BoltzTraP2 26.3.1", "known_error": "In our tests on 28 metals, its plasma frequencies missed the measured ones by 13% in the median and were mostly too high, most of all in the magnets Fe and FeSn, at 1.7 and 2.6 times the measured."}, "notes": ["BoltzTraP2 interpolated the bands from 3383 irreducible k-points. The sums over the Fermi surface are at 300 K, without spin–orbit coupling. The plasma frequency is Drude's, unscreened. All electrons are taken to have one mean free path λ, which isn't calculated. Correlations that make electrons heavier are left out."], "values": {"plasma_frequency_eV": 2.14, "rms_fermi_velocity_1e5_m_per_s": 2.88, "resistivity_times_mean_free_path_1e-16_ohm_m2": 35.2, "lowest_plasma_frequency_eV": 1.83, "highest_plasma_frequency_eV": 2.48, "resistivity_times_mean_free_path_along_best_axis_1e-16_ohm_m2": 29.3, "resistivity_times_mean_free_path_along_worst_axis_1e-16_ohm_m2": 39.8}, "structure": {"cell": {"a": 9.616, "b": 5.591, "c": 13.405, "beta": 103.9}, "sites": [["Sc", "8f", 0.1158, 0.0754, 0.1], ["Sc", "8f", 0.2127, 0.0897, 0.3996], ["W", "8f", 0.0625, 0.4115, 0.9196], ["Si", "4e", 0, 0.8413, 0.25], ["Si", "8f", 0.1307, 0.4572, 0.2488], ["C", "4c", 0.25, 0.25, 0], ["C", "8f", 0.0794, 0.2613, 0.4997]], "relaxed_in": "r²SCAN", "starting_structure": "a calculated one from the Open Quantum Materials Database"}, "ground_state": {"method": "r²SCAN", "program": "dft", "energy_above_hull_meV_per_atom": 0, "magnetic_order": "none"}, "notes_on_the_results": {"notes": ["The plasma frequency is 2.48 eV at 6° from a, 2.05 along b and 1.83 at 6° from the normal to the ab plane, with a root mean square of 2.14. On their own k-mesh, these sums have 0.31 states per eV and atom at the Fermi level.", "The resistivity times λ is 29.3 × 10⁻¹⁶ Ω m² at 6° from the normal to the bc plane, 38.4 along b and 39.8 at 6° from c, with a harmonic mean of 35.2."]}, "run_times": {"this_property": ["r²SCAN single point with band energies, 13 runs (24 atoms, 144 k-points): from 18 s (bands at 70 k-points) to 77 s (bands at 846 k-points) on 16 vCPUs (AMD EPYC), summing to 11 min.", "BoltzTraP2, band interpolation and Boltzmann transport, 4 runs (24 atoms, 8 bands): from 3 s (70 irreducible k-points) to 6 s (1,233 irreducible k-points) on 4 vCPUs (Intel Xeon), summing to 15 s.", "BoltzTraP2, band interpolation and Boltzmann transport (24 atoms, 8 bands, 3,383 irreducible k-points): 46 s on 32 vCPUs (AMD EPYC).", "Together these used 3.3 vCPU-hours."]}}